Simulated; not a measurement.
{"formula": "MgFeInO4", "space_group": "Imma", "property": "relaxed structure and formation energy", "method": {"name": "r²SCAN+U (U = 2.5 eV on Fe)", "program": "dft", "known_error": "On oxides and halides with a U in our tests, it missed measured formation enthalpies by 0.03 eV per atom and volumes by 1% on average. Its competing phases and elements may have used any of our builds. Put on one zero, their energies agreed within 0.13 meV per atom in nine of ten, but about one magnetic run in fifty ended in another state."}, "notes": ["A learned potential took the relaxation's first steps, and DFT finished it. No distortion of lower symmetry was looked for, except any that an order of spins or orbitals brings, so the crystal may be unstable against one.", "The hull is built from a list of measured and predicted phases of these elements, in the same method. Most of those were relaxed by a learned potential and then loosely by DFT, which in a few left the potential's cell as it was.", "The energies of the metals with a U, and of O₂, F₂ and Cl₂, each have a shift that is fitted to measured formation enthalpies.", "A label such as O1 counts that element's sites, in the structure's order.", "The formation energy is relative to hcp Mg, Fe's fitted energy, tetragonal In and O₂'s fitted energy.", "Our list of phases has no other structure of this formula, so none was compared.", "Its gap is called direct or indirect in the zone of the magnetic cell, which is twice as large as the crystal's primitive cell and folds its bands.", "In our tests on oxides, the gap in r²SCAN with a U missed measured ones by 0.5 eV on average, and was about as often too wide as too narrow.", "r²SCAN+U can choose the wrong magnetic order, or give one to a crystal that really has none."], "structure": {"cell": {"a": 6.074, "b": 6.185, "c": 8.61}, "sites": [["Mg", "4c", 0.25, 0.25, 0.25], ["Fe", "4e", 0, 0.25, 0.6294], ["In", "4a", 0, 0, 0], ["O", "8h", 0, 0.0105, 0.2498], ["O", "8i", 0.2479, 0.25, 0.0069]], "relaxed_in": "r²SCAN+U (U = 2.5 eV on Fe)", "before_relaxation": {"source": "a calculated one from the Alexandria database", "space_group": "Imma", "cell": {"a": 6.153, "b": 6.258, "c": 8.714}, "sites": [["Mg", "4c", 0.25, 0.25, 0.25], ["Fe", "4e", 0, 0.25, 0.6297], ["In", "4a", 0, 0, 0], ["O", "8h", 0, 0.0104, 0.25], ["O", "8i", 0.2485, 0.25, 0.007]]}}, "values": {"formation_energy_eV_per_atom": -2.13, "energy_above_hull_meV_per_atom": 54, "band_gap_eV": 3.03, "gap_is_direct": false, "least_direct_gap_eV": 3.1, "density_g_per_cm3": 5.32, "volume_Å3_per_atom": 11.55, "magnetic_order": "antiferromagnetic", "kind_of_order_is_decided_in_this_method": true, "net_moment_μB_per_formula_unit": 0.0, "dimensions_of_bonding": 3, "is_polar": false, "nearest_neighbours_Å": {"Fe–O": 1.92, "Mg–O": 2.09, "In–O": 2.15}, "neighbours": {"Mg": "6 O (2 at 2.09 and 4 at 2.12 Å) [MgO₆ octahedron]", "Fe": "4 O (2 at 1.92 and 2 at 1.93 Å) [FeO₄ tetrahedron, angles 105 to 114°]", "In": "6 O (2 at 2.15 and 4 at 2.16 Å) [InO₆ octahedron]", "O1": "1 Fe at 1.92 Å, 2 Mg at 2.12 Å and 1 In at 2.15 Å", "O2": "1 Fe at 1.93 Å, 1 Mg at 2.09 Å and 2 In at 2.16 Å"}, "shortest_distances_of_other_pairs_Å": {"Mg–Mg": 3.04, "Mg–In": 3.05, "In–In": 3.09, "Fe–In": 3.55, "Mg–Fe": 3.6, "Fe–Fe": 3.68}, "lowest_mixture_of_other_formulas": [{"formula": "MgFe2O4", "space_group": "P4_122", "share_of_atoms": 0.5, "formation_energy_eV_per_atom": -2.111, "structure_is_from": "the Materials Project"}, {"formula": "In2O3", "space_group": "Ia-3", "share_of_atoms": 0.357, "formation_energy_eV_per_atom": -1.94, "structure_is_from": "the Materials Project"}, {"formula": "MgO", "space_group": "Fm-3m", "share_of_atoms": 0.143, "formation_energy_eV_per_atom": -3.047, "structure_is_from": "the Materials Project"}], "energy_above_that_mixture_meV_per_atom": 54}, "notes_on_the_results": {"notes": ["Through its 6 O, Mg shares edges with 2 Mg and 4 In, and corners with 6 Fe. Through its 4 O, Fe shares corners with 6 Mg and 6 In. Through its 6 O, In shares edges with 4 Mg and 2 In, and corners with 6 Fe.", "Occupations of the d shells' natural orbitals, out of 1 for each spin, with U = 2.5 eV on Fe: Fe, majority 1.00 × 2, 0.99 × 3 and minority 0.20 × 3, 0.11 × 2."]}, "run_times": {"relaxation_and_ground_state": ["The learned potential PET-OMat, first guess at the structure, which DFT may not use (14 atoms): 11 s on 4 vCPUs (AMD EPYC).", "r²SCAN+U single point, 9 runs: from 9 s (14 atoms, 4×4×4 k-mesh, spin-polarised, light settings) to 30 s (14 atoms, 6×6×6 k-mesh, spin-polarised) on 4 vCPUs (AMD EPYC), summing to 2.4 min.", "r²SCAN+U single point, 6 runs (28 atoms, spin-polarised): from 9 s (32 k-points, light settings) to 16 s (108 k-points) on 16 vCPUs (AMD EPYC), summing to 66 s.", "r²SCAN+U relaxation (14 atoms, 4×4×4 k-mesh, spin-polarised, 6 steps): 15 s on 16 vCPUs (AMD EPYC).", "r²SCAN+U single point with band energies, 2 runs (28 atoms, 108 k-points, spin-polarised): 18 s (bands at 23 k-points) and 34 s (bands at 73 k-points) on 16 vCPUs (AMD EPYC).", "Together these used 46 vCPU-minutes."]}}